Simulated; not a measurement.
{"formula": "KAuTe", "space_group": "P6_3/mmc", "property": "relaxed structure and formation energy", "method": {"name": "r²SCAN+rVV10", "program": "our DFT code", "known_error": "On compounds with a large volume per atom in our tests, it missed measured formation enthalpies by 0.06 eV per atom and volumes by 1.7% on average. Its competing phases and elements may have used any of our builds. Put on one zero, their energies agreed within 0.13 meV per atom in nine of ten, but about one magnetic run in fifty ended in another state."}, "notes": ["A learned potential took the relaxation's first steps, and DFT finished it. No distortion of lower symmetry was looked for, except any that an order of spins or orbitals brings, so the crystal may be unstable against one.", "The values with spin–orbit coupling rest on a further run, with no atom moved. All the others leave it out. In our tests on six compounds, our DFT code and VASP differed by 0.01 eV per atom on average in the coupling's effect on the formation energy.", "The hull is built from a list of measured and predicted phases of these elements, in the same method. Most of those were relaxed by a learned potential and then loosely by DFT, which in a few left the potential's cell as it was.", "In our tests the cohesive energies of 22 transition metals missed by 0.4 eV per atom on average, and a compound carries its elements' errors in proportion.", "The formation energy is relative to bcc K, fcc Au and trigonal Te."], "caution": "Some of these results are doubtful; see the notes after them.", "values": {"formation_energy_eV_per_atom": -0.73, "energy_above_hull_meV_per_atom": 0, "cohesive_energy_eV_per_atom": 3.14, "band_gap_eV": 0.0, "states_at_fermi_level_per_eV_per_atom": 0.019, "unenhanced_sommerfeld_coefficient_mJ_per_K2_per_mol_of_atoms": 0.05, "density_g_per_cm3": 6.63, "volume_Å3_per_atom": 30.36, "magnetic_order": "none", "formation_energy_with_spin_orbit_eV_per_atom": -0.716, "band_gap_with_spin_orbit_eV": 0.0, "states_at_fermi_level_with_spin_orbit_per_eV_per_atom": 0.019, "dimensions_of_bonding": 3, "is_polar": false, "nearest_neighbours_Å": {"Au–Te": 2.71, "K–Au": 3.61}, "neighbours": {"K": "6 Au at 3.61 Å and 6 Te at 3.61 Å [KTe₆ octahedron, angles 81 to 99°]", "Au": "3 Te at 2.71 Å and 6 K at 3.61 Å [AuTe₃ trigonal plane]", "Te": "3 Au at 2.71 Å and 6 K at 3.61 Å"}, "lowest_mixture_of_other_formulas": [{"formula": "K3AuTe2", "space_group": "R-3c", "share_of_atoms": 0.5, "formation_energy_eV_per_atom": -0.981, "structure_is_by_analogy": true}, {"formula": "KAuTe2", "space_group": "P4/mbm", "share_of_atoms": 0.333, "formation_energy_eV_per_atom": -0.58, "structure_is_by_analogy": true}, {"formula": "Au", "share_of_atoms": 0.167}], "energy_above_that_mixture_meV_per_atom": -46}, "measured": ["Measured at an unlisted temperature: a = 4.646 Å and c = 9.744 Å (Bronger and Kathage, Journal of the Less Common Metals, 1990; COD 1510208). The relaxed volume is the same.", "Measured: volume 30.36 Å³/atom (diffraction)."], "structure": {"cell": {"a": 4.696, "c": 9.538}, "sites": [["K", "2a", 0, 0, 0], ["Au", "2c", "1/3", "2/3", 0.25], ["Te", "2d", "1/3", "2/3", 0.75]], "relaxed_in": "r²SCAN+rVV10", "before_relaxation": {"source": "a measured one from the Crystallography Open Database", "space_group": "P6_3/mmc", "cell": {"a": 4.646, "c": 9.744}, "sites": [["K", "2a", 0, 0, 0], ["Au", "2c", "1/3", "2/3", 0.25], ["Te", "2d", "1/3", "2/3", 0.75]]}}, "notes_on_the_results": {"notes": ["The states at the Fermi level are averaged over about 0.1 eV. The mesh of k-points doesn't resolve so few, so they and the Sommerfeld coefficient are only rough.", "Through its 3 Te, Au shares corners with 6 Au (Au–Te–Au 120°). That count leaves out K.", "Another structure of this formula, one built by analogy with a form of RbAuTe, in space group Pmma, lies 14 meV per atom above the crystal.", "The relaxed crystal is itself among the listed phases, one from the Materials Project, and the Materials Project or the COD lists a sample in its space group.", "No lower state came from starting with parallel spins.", "It has no gap, as the valence and conduction bands overlap, by at least 0.10 eV.", "With spin–orbit coupling it has no gap, as the valence and conduction bands overlap by at least 0.04 eV. Without it there is none, as they overlap by at least 0.10 eV. The two overlaps come from different k-points, so a change in them needn't all be the coupling's.", "Its bands, in r²SCAN+rVV10, touch or overlap only slightly, and that functional can close a real gap."]}, "run_times": {"relaxation_and_ground_state": ["Our DFT code, r²SCAN+rVV10 single point, 6 runs (6 atoms): from 6 s (256 k-points, light settings) to 13 s (726 k-points) on 4 vCPUs (AMD EPYC), summing to 51 s.", "Our DFT code, r²SCAN+rVV10 relaxation (6 atoms, 108 k-points, 5 steps): 8 s on 4 vCPUs (AMD EPYC).", "Our DFT code, r²SCAN+rVV10 single point with band energies, 3 runs (6 atoms, 324 k-points): from 10 s (bands at 16 k-points) to 15 s (bands at 114 k-points) on 4 vCPUs (AMD EPYC), summing to 36 s.", "Our DFT code, r²SCAN+rVV10 single point with band energies (6 atoms, 324 k-points, bands at 330 k-points): 9 s on 16 vCPUs (AMD EPYC).", "Our DFT code, r²SCAN+rVV10 single point with density of states (6 atoms, 108 k-points, 864-point k-mesh for the density of states): 11 s on 4 vCPUs (AMD EPYC).", "Our DFT code, r²SCAN+rVV10+SOC single point with density of states (6 atoms, 108 k-points, 864-point k-mesh for the density of states): 27 s on 16 vCPUs (AMD EPYC).", "Our DFT code, r²SCAN+rVV10+SOC single point with band energies (6 atoms, 108 k-points, bands at 9 k-points): 13 s on 4 vCPUs (AMD EPYC).", "Together these used 18 vCPU-minutes."]}}